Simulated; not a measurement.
{"material": "amorphous SiO₂/largely crystalline HfO₂ with an oxide layer of Ge, at 3.6×10¹⁴ cations/cm²", "family": "thinner and thicker dipole layers between amorphous silica and largely crystalline hafnia", "design": {"dopant": "Ge", "codopant": null, "share": 50, "cations": 4}, "added_cations_1e14_per_cm2": {"Ge": 3.63}, "method": "Learned potentials made this structure. NEP89 quenched the two films, and PET-MAD relaxed them, and then, with every mass set to 25 u, melted the middle of the stack at 5000 K, held it at 3200 K for 4.5 ps, cooled it to 1400 K in 9 ps and then to 100 K, and relaxed it. r²SCAN at 500 eV (PAW, Γ point, dipole correction) then relaxed it for up to 12 steps, towards 0.12 eV/Å. Atoms tagged 0 stayed where the potentials put them, and those tagged 2 moved as one body. The undoped stacks' and crystalline oxides' values were calculated beforehand in the DFT code, with the same PAW files. A threshold shift is the vacuum step of a blank, which is the same stack with a layer of HfO₂, less this stack's. The blank's layer has as many cations as this one. What HSE06 adds to the blank is taken from a blank with eight. No cell was tested for whether bonds still join the silica to the hafnia.", "check_against_measurements": "At this dose the method failed its check. With La, Al and Y, mean shifts from the blank were 0.165 V off, where predicting no shift gives 0.166, though the three came out in the measured order. From the stack with no layer, which wasn't the check's zero, they were 0.05 V off. The measured values were interpolated or scaled from other doses, and the other elements and quantities are unchecked at this one. No measured shift was compared for Ge.", "limits": "There is no silicon channel, gate metal or fixed charge, and the layer was put at the interface by hand. The potentials have no explicit long-range electrostatics. PET-MAD's energies favour large dipoles more than r²SCAN's do, so it probably exaggerates differences between layers. The slab's free faces can set its gap. The melt's height is fixed by an assumed volume for each oxide, which the added thickness mostly repeats.", "note": "This is one small glass. Its step scatters from glass to glass by 0.6 to 1.2 V, depending on the layer, so only the mean of many is a prediction. A state's shares are as the DFT code divides it among the atoms, and another division would give other shares.", "zero_of_the_shifts": "The blank only adds HfO₂ to HfO₂, which should shift nothing, yet its vacuum step lies 0.21 ± 0.05 V from that of the stack with no layer, for an unknown cause. So the zero of these shifts is unsure by about that much, and those from the blank were mostly more negative than the measured ones.", "threshold_shift_of_all_cells_V": {"mean": 0.013, "standard_error": 0.075, "cells": 125, "mean_from_the_stack_with_no_layer": 0.232}, "r2SCAN": {"vacuum_step_hafnia_less_silica_eV": -1.847, "slab_gap_eV": 3.79, "highest_filled_state_shares": {"O": 0.96, "Si": 0.0, "Hf": 0.02, "Ge": 0.02}, "lowest_empty_state_shares": {"O": 0.54, "Si": 0.02, "Hf": 0.1, "Ge": 0.34}, "threshold_shift_V": 0.597, "largest_force_left_eV_per_angstrom": 0.118, "dopants": {"Ge": {"effective_coordination_number": 3.94, "oxygen_bond_angstrom": 1.757, "share_of_its_oxygens_on_Si": 0.21, "share_of_its_oxygens_on_Hf": 0.64}}, "Si_O_Si_bridges": 45, "oxygens_on_one_Si": 6, "O_O_bonds": 0}, "structure_from_the_learned_potentials": {"cell_angstrom": [10.5, 10.5, 28.0], "elements": "O O Si O O O O O O Si Si Si Si O O Si O Si O O O Si Si O O Si O O Si O O O O Si O Si Si O O Si O O O O O O O O Si O O O Si O O O O Si Si Si Si O Si Si O O O O O Si O O Hf O O Hf O Hf Hf O O O Hf Hf O O Hf O Hf O Hf O O O Hf O Hf O O O O O Hf O O O O O O O O O O O O O O O O Hf O O Hf Hf O O O Hf O O Hf Hf O O O Hf O O Hf Hf O Hf Hf Hf Ge O O O O Ge O O O Ge O Ge", "tags": "110010010100100011101110111010101001111001101001011001010110000100111010212121212121211122222212111112212222111211112111111211222211222212212122111111111111", "positions_angstrom": [[0.469, 2.716, 13.048], [4.531, 8.456, 10.005], [0.344, 5.976, 6.29], [9.718, 9.804, 5.479], [5.093, 1.751, 10.231], [4.152, 6.838, 7.977], [7.251, 0.693, 5.363], [8.923, 4.096, 11.294], [0.529, 8.757, 7.598], [6.193, 0.777, 10.936], [0.458, 9.596, 8.97], [3.5, 6.407, 6.55], [7.11, 7.374, 12.746], [6.832, 5.11, 6.84], [0.654, 3.058, 8.022], [5.507, 4.121, 6.709], [6.96, 10.395, 9.818], [9.617, 8.248, 11.298], [8.001, 5.671, 9.241], [6.113, 8.684, 7.983], [1.267, 2.503, 10.483], [5.436, 3.268, 9.762], [8.478, 5.595, 10.802], [4.323, 5.068, 6.093], [0.434, 8.708, 12.152], [1.755, 9.479, 11.596], [3.247, 5.541, 12.504], [5.189, 3.599, 8.217], [0.318, 2.079, 9.274], [5.562, 2.706, 5.837], [7.311, 6.039, 11.834], [8.28, 10.356, 7.566], [5.199, 0.88, 14.164], [6.818, 10.139, 8.25], [4.544, 0.043, 5.447], [1.587, 2.122, 12.021], [3.996, 4.081, 12.315], [5.331, 10.256, 11.81], [9.684, 9.107, 9.896], [5.759, 1.071, 6.0], [3.595, 9.379, 7.597], [5.576, 7.823, 12.446], [7.041, 3.352, 9.806], [9.48, 6.137, 7.22], [2.996, 2.811, 12.313], [8.721, 3.647, 7.571], [3.735, 7.748, 5.588], [1.733, 9.344, 9.973], [0.486, 8.895, 5.963], [9.309, 1.978, 9.85], [9.708, 6.65, 10.969], [1.92, 6.02, 6.768], [4.563, 8.34, 8.401], [7.385, 1.664, 11.665], [1.916, 9.595, 5.519], [4.71, 4.227, 10.851], [0.292, 7.362, 5.394], [4.647, 8.804, 11.576], [5.11, 2.476, 14.667], [8.717, 0.44, 6.095], [3.476, 9.358, 5.969], [0.119, 4.393, 5.812], [10.071, 3.192, 6.806], [8.205, 2.748, 10.732], [9.642, 1.796, 6.093], [0.574, 0.648, 8.594], [3.122, 8.801, 12.148], [1.682, 0.511, 12.115], [5.07, 3.594, 13.472], [8.234, 5.179, 7.708], [8.235, 8.445, 12.153], [5.866, 0.78, 7.596], [6.691, 5.938, 21.11], [8.17, 5.658, 16.758], [4.942, 7.051, 20.819], [6.879, 7.287, 16.303], [6.69, 4.565, 22.582], [5.022, 4.775, 18.522], [1.444, 3.274, 22.21], [6.747, 5.775, 19.067], [3.193, 4.565, 22.581], [6.517, 0.558, 18.965], [8.442, 8.524, 22.206], [10.204, 1.293, 17.01], [1.445, 9.78, 20.623], [3.269, 0.523, 19.002], [6.973, 1.751, 17.292], [1.112, 2.166, 15.722], [3.191, 5.938, 21.108], [3.191, 9.815, 22.582], [10.192, 0.691, 21.106], [10.192, 4.568, 22.583], [3.192, 2.124, 22.637], [6.692, 7.374, 22.635], [1.378, 9.305, 18.637], [1.443, 4.529, 20.626], [10.213, 6.406, 15.982], [10.156, 5.249, 18.907], [5.061, 6.131, 16.994], [8.349, 0.265, 17.018], [5.376, 8.735, 15.807], [8.44, 4.529, 20.627], [8.442, 3.274, 22.21], [6.649, 8.496, 18.145], [10.192, 2.126, 22.634], [3.191, 7.374, 22.633], [4.942, 1.803, 20.82], [10.192, 7.377, 22.634], [3.474, 3.446, 18.205], [1.443, 5.707, 16.945], [8.785, 8.025, 16.619], [8.44, 9.779, 20.622], [10.28, 8.209, 18.813], [10.227, 0.269, 18.843], [4.771, 0.535, 16.899], [3.314, 8.488, 18.199], [8.441, 7.054, 20.818], [3.164, 5.821, 18.943], [6.46, 3.365, 18.368], [2.886, 1.838, 17.196], [3.33, 6.959, 14.974], [3.793, 2.538, 15.597], [8.592, 9.217, 18.346], [6.692, 0.688, 21.11], [6.426, 2.61, 15.603], [1.054, 2.597, 18.108], [10.191, 9.817, 22.576], [1.443, 8.524, 22.206], [4.942, 9.776, 20.625], [1.443, 1.806, 20.819], [8.291, 4.56, 18.403], [1.518, 4.45, 18.558], [4.943, 4.527, 20.624], [6.693, 2.124, 22.636], [6.692, 9.815, 22.581], [4.942, 8.522, 22.208], [2.224, 4.388, 14.571], [8.442, 1.805, 20.818], [3.192, 0.689, 21.11], [3.128, 6.911, 16.918], [1.442, 7.054, 20.818], [4.984, 9.726, 18.521], [10.191, 5.94, 21.11], [4.943, 3.273, 22.208], [1.344, 9.666, 15.553], [0.69, 6.719, 14.246], [8.79, 2.74, 17.503], [7.262, 7.138, 14.342], [1.623, 0.135, 17.106], [4.601, 10.173, 15.261], [1.279, 8.168, 16.523], [2.897, 9.982, 14.81], [10.025, 4.502, 15.301], [2.308, 6.017, 13.941], [10.317, 10.384, 15.333], [0.753, 3.47, 14.62]]}, "structure_after_r2SCAN": {"cell_angstrom": [10.5, 10.5, 28.0], "elements": "O O Si O O O O O O Si Si Si Si O O Si O Si O O O Si Si O O Si O O Si O O O O Si O Si Si O O Si O O O O O O O O Si O O O Si O O O O Si Si Si Si O Si Si O O O O O Si O O Hf O O Hf O Hf Hf O O O Hf Hf O O Hf O Hf O Hf O O O Hf O Hf O O O O O Hf O O O O O O O O O O O O O O O O Hf O O Hf Hf O O O Hf O O Hf Hf O O O Hf O O Hf Hf O Hf Hf Hf Ge O O O O Ge O O O Ge O Ge", "tags": "110010010100100011101110111010101001111001101001011001010110000100111010212121212121211122222212111112212222111211112111111211222211222212212122111111111111", "positions_angstrom": [[0.873, 2.883, 12.953], [4.544, 8.455, 10.009], [0.344, 5.976, 6.29], [9.718, 9.804, 5.479], [5.13, 1.73, 10.17], [4.152, 6.838, 7.977], [7.251, 0.693, 5.363], [8.792, 4.125, 11.335], [0.529, 8.757, 7.598], [6.198, 0.766, 10.92], [0.458, 9.596, 8.97], [3.5, 6.407, 6.55], [7.152, 7.486, 12.735], [6.832, 5.11, 6.84], [0.654, 3.058, 8.022], [5.507, 4.121, 6.709], [6.967, 10.356, 9.828], [9.628, 8.288, 11.28], [7.972, 5.64, 9.253], [6.113, 8.684, 7.983], [1.579, 2.486, 10.378], [5.612, 3.194, 9.681], [8.444, 5.631, 10.818], [4.323, 5.068, 6.093], [0.426, 8.784, 12.136], [1.78, 9.492, 11.576], [3.695, 5.521, 12.401], [5.189, 3.599, 8.217], [0.46, 2.084, 9.301], [5.562, 2.706, 5.837], [7.301, 6.138, 11.845], [8.28, 10.356, 7.566], [5.894, 0.797, 14.113], [6.818, 10.139, 8.25], [4.544, 0.043, 5.447], [1.918, 2.155, 11.926], [4.398, 4.035, 12.25], [5.238, 10.314, 11.781], [9.679, 9.112, 9.868], [5.759, 1.071, 6.0], [3.595, 9.379, 7.597], [5.614, 7.938, 12.49], [7.218, 3.089, 9.582], [9.48, 6.137, 7.22], [3.366, 2.782, 12.218], [8.721, 3.647, 7.571], [3.735, 7.748, 5.588], [1.739, 9.338, 9.96], [0.486, 8.895, 5.963], [9.548, 1.998, 10.085], [9.69, 6.678, 10.979], [1.92, 6.02, 6.768], [4.563, 8.34, 8.401], [7.387, 1.653, 11.66], [1.916, 9.595, 5.519], [5.111, 4.229, 10.806], [0.292, 7.362, 5.394], [4.634, 8.827, 11.574], [5.7, 2.428, 14.529], [8.717, 0.44, 6.095], [3.476, 9.358, 5.969], [0.119, 4.393, 5.812], [10.071, 3.192, 6.806], [8.268, 2.706, 10.741], [9.642, 1.796, 6.093], [0.574, 0.648, 8.594], [3.105, 8.727, 12.131], [1.854, 0.538, 12.079], [5.536, 3.515, 13.324], [8.234, 5.179, 7.708], [8.249, 8.544, 12.11], [5.866, 0.78, 7.596], [7.345, 5.983, 20.943], [8.748, 5.67, 16.608], [5.596, 7.096, 20.652], [7.481, 7.253, 16.297], [7.344, 4.61, 22.415], [5.664, 4.782, 18.38], [2.098, 3.319, 22.043], [7.395, 5.807, 18.897], [3.847, 4.61, 22.414], [7.177, 0.569, 18.805], [9.097, 8.569, 22.039], [10.811, 1.343, 16.852], [2.099, 9.824, 20.457], [3.911, 0.586, 18.838], [7.577, 1.779, 17.127], [1.677, 2.179, 15.545], [3.845, 5.983, 20.941], [3.846, 9.86, 22.415], [10.846, 0.736, 20.939], [10.846, 4.612, 22.416], [3.846, 2.169, 22.47], [7.346, 7.419, 22.468], [2.022, 9.342, 18.481], [2.098, 4.574, 20.46], [10.878, 6.482, 15.952], [10.798, 5.311, 18.688], [5.712, 6.108, 16.844], [8.959, 0.3, 16.848], [5.616, 8.73, 16.103], [9.094, 4.574, 20.46], [9.097, 3.319, 22.043], [7.309, 8.508, 18.052], [10.846, 2.171, 22.467], [3.845, 7.419, 22.466], [5.596, 1.848, 20.653], [10.846, 7.422, 22.467], [4.108, 3.497, 18.05], [2.176, 5.823, 16.82], [9.401, 8.036, 16.494], [9.095, 9.824, 20.455], [10.912, 8.257, 18.653], [10.857, 0.321, 18.683], [5.446, 0.637, 16.796], [3.921, 8.506, 18.229], [9.096, 7.099, 20.652], [3.848, 5.863, 18.801], [7.1, 3.378, 18.233], [3.496, 1.88, 17.094], [3.945, 6.997, 14.819], [4.36, 2.462, 15.427], [9.229, 9.28, 18.2], [7.346, 0.733, 20.943], [7.008, 2.672, 15.451], [1.683, 2.677, 17.936], [10.846, 9.862, 22.409], [2.097, 8.569, 22.039], [5.596, 9.821, 20.458], [2.098, 1.851, 20.652], [8.936, 4.572, 18.242], [2.186, 4.528, 18.381], [5.597, 4.572, 20.458], [7.347, 2.169, 22.469], [7.347, 9.86, 22.414], [5.597, 8.567, 22.042], [2.809, 4.421, 14.519], [9.096, 1.85, 20.652], [3.846, 0.734, 20.944], [3.864, 7.035, 16.775], [2.096, 7.099, 20.651], [5.618, 9.74, 18.331], [10.845, 5.984, 20.944], [5.597, 3.318, 22.041], [1.958, 9.729, 15.41], [1.273, 6.775, 14.184], [9.4, 2.77, 17.339], [7.416, 7.299, 14.323], [2.254, 0.192, 16.955], [5.15, 10.189, 15.222], [1.965, 8.252, 16.403], [3.498, 10.045, 14.644], [10.66, 4.577, 15.322], [2.869, 6.051, 13.865], [10.907, 10.38, 15.208], [1.314, 3.54, 14.529]]}, "run_times": ["melt and quench of 2 cells with the learned potential PET-MAD, 64 runs (156 atoms): 2,518 to 5,607 s each on 4 vCPUs (AMD EPYC, Intel Xeon).", "r²SCAN relaxation, 128 runs (156 atoms): 89 to 1,239 s each on 16 vCPUs (AMD EPYC, Intel Xeon).", "HSE06 single point, 3 runs (156 atoms): 444 to 1,556 s each on 16 vCPUs (AMD EPYC, Intel Xeon)."]}